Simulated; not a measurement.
{"formula": "Tl2YNpCl8", "space_group": "P2/m", "property": "refractive index and optical absorption", "method": {"name": "r²SCAN+rVV10 by independent particles, moved to HSE06's gap, without excitons, local fields, phonons or spin–orbit coupling", "program": "dft", "known_error": "We have no test on magnets, and in our tests on 54 other crystals with direct gaps over 1.2 eV, it missed the refractive index measured below the gap by 3% on average."}, "notes": ["In a magnet one shift for all transitions is crude, and those within an ion's own shell, which colour many such crystals, are missing. With Tl and Np, spin–orbit coupling could lower the edge by anything from almost nothing to about 1.2 eV, and no value from this spectrum is corrected for that. If p, d or f levels of Tl and Np form a band edge, spin–orbit coupling mixes them, which can brighten a weak or forbidden transition, though not one that parity forbids, and can shrink the spread between polarisations. r²SCAN+rVV10 misplaces the f levels of Np, so the transitions from or to them are unreliable.", "Spin–orbit coupling, which is left out, splits a partly filled f shell, and may change the gap and this spectrum markedly.", "The onsets share the error of HSE06's gap. We have no test on such magnets, and in our tests on four magnetic dioxides of actinides HSE06 missed the measured gap by 0.3 eV on average.", "Coordinates of k are in the reciprocal axes of the conventional cell.", "The remaining notes are on the crystal's structure and ground state.", "A partly filled 5f shell has several states in r²SCAN, and a calculation can end in one that is up to 0.1 eV per atom above the lowest, with another gap and another ranking of the magnetic orders.", "The ground state's moments on neptunium are the spins alone, without the orbital moments that spin–orbit coupling brings. The real moments on neptunium, and their order, may be quite different, or they may vanish.", "r²SCAN puts the filled 5f levels of neptunium too high and the empty ones too low, so the real gap may be much wider than r²SCAN's, as it was by 1.5 to 2 eV in our tests of three dioxides.", "r²SCAN+rVV10 can choose the wrong magnetic order, or give one to a crystal that really has none."], "caution": "The crystal's structure or ground state is in some doubt; see the notes after the results.", "structure": {"cell": {"a": 6.066, "b": 8.303, "c": 7.623, "beta": 89.01}, "sites": [["Tl", "2i", 0, 0.2429, 0], ["Y", "1g", 0.5, 0, 0.5], ["Np", "1h", 0.5, 0.5, 0.5], ["Cl", "2m", 0.2942, 0, 0.2065], ["Cl", "2n", 0.2777, 0.5, 0.1971], ["Cl", "4o", 0.2484, 0.242, 0.6224]], "relaxed_in": "r²SCAN+rVV10", "starting_structure": "a calculated one from the Alexandria database"}, "values": {"refractive_index_at_long_wavelengths": 1.8, "electronic_permittivity": 3.24, "refractive_index_at_589_nm": 1.84, "refractive_index_at_589_nm_by_polarisation": {"at 32° from a": 1.76, "along b": 1.86, "at 31° from c": 1.89}, "birefringence_at_long_wavelengths": 0.116, "birefringence_at_589_nm": 0.13, "abbe_number": 29, "onset_of_direct_absorption_at_1_per_μm_eV": 3.69, "onset_above_band_gap_eV": 0.35, "onset_of_direct_absorption_at_10_per_μm_eV": 6.08, "direct_absorption_at_589_nm_per_μm": 0, "efficiency_of_an_ideal_solar_cell_0.5_μm_thick_by_direct_absorption_percent": 0.7}, "ground_state": {"method": "r²SCAN+rVV10", "program": "dft", "energy_above_hull_meV_per_atom": 115, "magnetic_order": "ferromagnetic", "kind_of_order_is_decided_in_this_method": false}, "notes_on_the_results": {"notes": ["Every transition is moved up by 1.49 eV, which makes the least direct gap 3.37 eV, as in HSE06. The band gap in HSE06 is 3.34 eV, and without phonons nothing is absorbed between the two.", "The transition across r²SCAN+rVV10's least direct gap, at the zone-boundary point k = (0.5, 0.5, 0), is forbidden or nearly so: its Kane energy 2|p|²/m is under 0.01 eV. The first transition at that point whose mean Kane energy is 1 eV or more lies 2.81 eV higher.", "Direct absorption that is under 1 per μm, but can still matter in a thick piece, begins at the least direct gap of 3.37 eV.", "Some polarisation reaches 1 per μm at 3.49 eV, and at 4.00 eV all of them do, a spread of 0.52 eV. The first polarisation lies at 34° from c and the last at 33° from c, 67° apart. In between, the strongest absorption falls back to 0.17 per μm, at 3.59 eV.", "Up to 10 eV, the mean ε₂, smoothed by 0.1 eV, has peaks of 0.45 at 4.0 eV, 0.51 at 5.0 eV and 5.4 at 7.7 eV.", "The remaining notes are on the crystal's structure and ground state.", "The magnetic order is undecided, since the lowest states are too close to rank with confidence.", "The gap depends on the order: in r²SCAN+rVV10 and on the same k-points, another state, with opposed spins and no net moment, has a gap that is 0.07 eV wider."]}, "run_times": {"this_property": ["HSE06 single point with band energies, 2 runs (12 atoms, 24 k-points, bands at 4 k-points, spin-polarised): 5.7 to 5.9 min each on 16 vCPUs (Intel Xeon).", "PBEsol+U single point, 2 runs (12 atoms, 8 k-points, spin-polarised): 18 to 44 s each on 4 vCPUs (Intel Xeon).", "PBEsol+U search for the lowest filling of the orbitals (12 atoms, 8 k-points, spin-polarised, light settings): 23 s on 4 vCPUs (Intel Xeon).", "r²SCAN+rVV10 single point with independent-particle optics, 2 runs (12 atoms, 120 k-points, spin-polarised): 79 s (1 k-point for the optics, 41 empty bands) and 9.6 min (84 empty bands, k·p interpolation between the k-points) on 16 vCPUs (Intel Xeon).", "Together these used 6.1 vCPU-hours."]}}